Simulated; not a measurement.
{"material": "amorphous Cu₇₁Mo₂₉", "family": "amorphous metals", "design": {"base": "Cu", "second": "Mo", "second_percent": 29, "third": null, "third_percent": 0, "fourth": null, "fourth_percent": 0}, "nominal_atomic_percent": {"Cu": 71.0, "Mo": 29.0}, "method": "One cell of this glass, which learned potentials quenched from the melt and DFT then relaxed. One cell's values scatter about the glass's. So fast a quench leaves more disorder than a real glass has, and the composition may really crystallise or unmix. VASP then calculated the cells in r²SCAN at one k-point, without spin. A cell counts as relaxed if no force is over 0.15 eV/Å. For the moduli, our DFT code relaxed the atoms of this cell further, to a tolerance of 0.01 eV/Å, in r²SCAN at one k-point, at VASP's volume and with spin treated as in VASP. Atoms moved by up to 1.15 Å, so the moduli are of a slightly different structure from the other values'. Our DFT code then relaxed the atoms again under each of six strains, at ±1%. A cell gives no moduli if an atom then moves by over 0.15 Å. One k-point is coarse for a metal, so a finer mesh could move the moduli either way. The moduli are Voigt's averages, an upper bound. Neighbours are counted within the mean of their solid-angle shells, and their means are over the atoms. The mean bond length averages each kind of bond's median. The formation energy is from the elements' crystals and molecules, whose runs had their own cutoff and k-meshes, with no correction.", "check_against_measurements": {"summary": "Against measurements on amorphous metals, this method's mean error, and its root-mean-square error in a change, were: density 3% high and 9% (31 cases); Young's modulus 9% low and 17% (58 cases, and 2 with no value). Over amorphous materials of all sorts, they were 1% high and 2% for 50 bond lengths, and 1% high and 13% for 53 coordination numbers. No formation energy or thermal conductivity was compared. Magnetisations were compared almost only for alloys rich in Fe, Co and Ni. The spins start parallel, so a dilute alloy can keep a moment here and really be no ferromagnet, as Co₄₅Y₅₅ did, with 0.12 T. Moduli for which DFT relaxed the atoms under strain, as here, weren't compared with measurements. In those that were, a learned potential proposed how the atoms shift, which relaxes them less fully, and so gives stiffer values. So this record's method is probably further below measured moduli, on average, than that comparison shows.", "properties": {"density": {"bar": "missed, with an error in a change of 9%, against a bar of 5.5% and 80% for predicting no change", "least_change_taken_as_resolved": "10%"}, "Young's modulus": {"bar": "unchecked", "least_change_taken_as_resolved": "22%"}}}, "caution": "Some of these results are doubtful; see the notes after them.", "atoms_in_the_cell": {"Cu": 72, "Mo": 29}, "density_g_per_cm3": 9.249, "youngs_modulus_gpa": 92.718, "mean_coordination": 12.218, "mean_bond_length_angstrom": 2.641, "formation_energy_ev_per_atom": 0.254, "bulk_modulus_gpa": 166.56, "shear_modulus_gpa": 32.944, "failures": [], "structure_from_the_learned_potential": {"cubic_cell_side_angstrom": 10.973, "positions_angstrom": {"Cu": [[5.312, 1.291, 3.317], [5.671, 9.619, 0.957], [2.773, 6.271, 4.908], [9.086, 8.84, 9.612], [7.624, 8.023, 7.962], [1.586, 2.762, 3.061], [6.191, 9.701, 9.37], [0.859, 10.197, 5.629], [9.76, 10.644, 2.063], [5.228, 2.556, 9.88], [10.475, 0.087, 10.827], [0.631, 7.014, 2.517], [5.397, 5.051, 8.386], [0.822, 7.901, 4.92], [1.165, 3.121, 7.163], [9.293, 1.721, 9.1], [3.914, 2.088, 1.29], [3.013, 0.987, 3.498], [0.714, 1.647, 9.064], [0.576, 0.442, 3.525], [1.221, 8.534, 7.464], [7.428, 3.216, 8.647], [2.727, 2.084, 10.207], [3.303, 1.99, 7.901], [6.094, 1.007, 0.932], [6.773, 4.389, 10.618], [10.759, 2.749, 0.065], [7.189, 4.559, 6.451], [10.946, 4.402, 2.239], [6.168, 3.223, 4.679], [10.31, 2.052, 2.278], [5.376, 0.607, 7.952], [1.935, 3.725, 0.841], [2.957, 8.58, 5.771], [3.43, 9.242, 8.47], [3.008, 7.634, 2.947], [4.036, 2.424, 5.543], [2.251, 9.716, 3.73], [9.244, 6.199, 2.488], [3.849, 6.796, 7.028], [8.506, 6.266, 10.903], [2.202, 3.953, 5.146], [1.439, 1.103, 1.217], [4.952, 7.42, 4.736], [8.499, 1.666, 0.604], [6.842, 5.733, 1.68], [1.961, 10.714, 10.145], [4.399, 0.202, 10.201], [6.923, 6.084, 4.23], [7.072, 0.985, 9.693], [5.536, 2.905, 7.235], [10.712, 10.35, 8.579], [7.736, 5.698, 8.562], [1.797, 1.478, 5.524], [5.254, 7.534, 8.823], [8.757, 4.048, 1.274], [6.26, 6.672, 6.611], [5.105, 6.167, 10.687], [3.536, 10.68, 1.574], [6.867, 7.884, 10.762], [4.337, 4.469, 1.195], [4.758, 5.563, 3.262], [5.062, 7.413, 1.801], [3.185, 4.431, 7.475], [3.614, 4.339, 9.911], [9.7, 8.309, 0.971], [9.339, 4.237, 9.797], [1.942, 0.019, 7.655], [2.289, 5.114, 2.878], [4.741, 4.907, 5.654], [7.98, 10.203, 0.277], [3.957, 3.352, 3.377]], "Mo": [[2.568, 6.381, 0.623], [8.643, 4.178, 4.194], [9.261, 10.952, 4.806], [5.423, 9.185, 6.776], [9.031, 6.442, 5.866], [8.189, 2.194, 6.354], [0.718, 8.403, 10.056], [0.03, 5.506, 4.568], [0.999, 5.937, 6.858], [2.365, 6.58, 9.139], [9.72, 8.967, 6.633], [7.463, 8.122, 2.519], [1.304, 9.217, 1.34], [9.632, 8.571, 3.668], [0.059, 6.036, 0.127], [1.053, 4.447, 9.396], [3.45, 8.609, 0.078], [7.26, 10.493, 2.89], [10.601, 2.848, 4.814], [8.007, 1.946, 3.299], [9.831, 4.307, 7.1], [8.016, 10.596, 7.534], [3.954, 10.882, 5.751], [6.396, 3.268, 2.068], [10.4, 1.162, 6.765], [4.927, 9.662, 3.68], [6.568, 0.426, 5.455], [10.245, 6.62, 8.541], [7.424, 8.72, 5.228]]}}, "structure_relaxed_by_dft": {"cubic_cell_side_angstrom": 10.972, "positions_angstrom": {"Cu": [[5.337, 1.274, 3.261], [5.671, 9.661, 0.98], [2.74, 6.333, 4.788], [9.089, 8.824, 9.612], [7.52, 8.024, 8.101], [1.616, 2.698, 3.039], [6.148, 9.749, 9.431], [0.724, 10.176, 5.621], [9.701, 10.654, 2.083], [5.211, 2.653, 9.958], [10.445, 0.133, 10.875], [0.804, 6.95, 2.743], [5.427, 5.029, 8.356], [0.717, 7.827, 5.071], [1.037, 3.271, 6.996], [9.285, 1.722, 9.085], [3.854, 1.925, 1.313], [3.037, 0.93, 3.559], [0.745, 1.752, 8.939], [0.555, 0.374, 3.478], [1.148, 8.608, 7.559], [7.46, 3.259, 8.58], [2.74, 2.125, 10.156], [3.162, 2.052, 7.782], [6.137, 1.064, 0.927], [6.973, 4.318, 10.624], [10.808, 2.705, 10.954], [7.167, 4.598, 6.407], [0.004, 4.382, 2.334], [6.211, 3.214, 4.631], [10.343, 2.007, 2.163], [5.166, 0.598, 8.049], [1.876, 3.738, 0.779], [2.89, 8.546, 5.887], [3.42, 9.373, 8.433], [3.198, 7.78, 2.842], [4.117, 2.343, 5.493], [2.194, 9.637, 3.816], [9.355, 6.247, 2.59], [3.902, 6.745, 6.996], [8.658, 6.348, 10.822], [2.341, 3.92, 5.096], [1.484, 0.994, 1.205], [4.964, 7.375, 4.71], [8.47, 1.762, 0.55], [7.023, 5.8, 1.608], [1.889, 10.727, 10.09], [4.346, 0.231, 10.368], [6.884, 5.955, 4.218], [7.011, 1.057, 9.624], [5.549, 2.842, 7.233], [10.652, 10.407, 8.642], [7.756, 5.714, 8.535], [1.782, 1.484, 5.532], [5.092, 7.569, 8.936], [8.853, 4.085, 1.303], [6.278, 6.705, 6.622], [5.256, 6.009, 10.679], [3.508, 10.463, 1.75], [6.907, 7.905, 10.8], [4.264, 4.285, 1.081], [4.76, 5.606, 3.054], [5.162, 7.444, 1.622], [3.203, 4.441, 7.426], [3.552, 4.411, 9.824], [9.603, 8.333, 1.031], [9.386, 4.239, 9.815], [1.844, 0.023, 7.608], [2.341, 5.043, 2.827], [4.733, 4.887, 5.526], [7.978, 10.275, 0.25], [4.031, 3.348, 3.344]], "Mo": [[2.68, 6.395, 0.639], [8.682, 4.163, 4.204], [9.145, 10.917, 4.847], [5.424, 9.223, 6.835], [9.066, 6.558, 5.7], [8.173, 2.249, 6.295], [0.657, 8.358, 10.122], [0.133, 5.278, 4.755], [1.121, 6.054, 6.892], [2.365, 6.654, 9.075], [9.661, 8.884, 6.74], [7.443, 8.066, 2.719], [1.206, 9.132, 1.354], [9.74, 8.642, 3.706], [0.225, 6.078, 0.28], [1.018, 4.496, 9.316], [3.396, 8.667, 10.938], [7.263, 10.466, 2.876], [10.531, 2.638, 4.699], [8.003, 1.93, 3.247], [9.718, 4.332, 7.101], [7.969, 10.586, 7.569], [3.859, 10.843, 5.822], [6.424, 3.374, 2.037], [10.383, 1.153, 6.764], [4.966, 9.705, 3.902], [6.497, 0.539, 5.505], [10.277, 6.501, 8.548], [7.367, 8.759, 5.269]]}}, "notes_on_the_results": {"known_limit": "A later test found that the cells of amorphous Cu₇₁Mo₂₉ have partly unmixed. On average, Cu is 87% of the atoms in a cell's richer half and 53% in the other, where a random mix would give about 78% and 64%. The means over the cells may therefore depend on their size, and needn't be a uniform film's."}, "run_times": ["tight r²SCAN relaxation in our DFT code, 5 runs (99 to 101 atoms): 55 to 110 s each on 16 vCPUs (AMD EPYC, Intel Xeon).", "r²SCAN relaxations in our DFT code at a strain of each sign, 22 runs (99 to 101 atoms): 58 to 250 s each on 16 vCPUs (AMD EPYC, Intel Xeon)."]}